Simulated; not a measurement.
{"formula": "Ti2PdAu", "space_group": "P4/mmm", "property": "orbital make-up of the electronic states", "method": {"name": "r²SCAN, with Löwdin's projections of the states", "program": "our DFT code", "known_error": "In our tests on 61 crystals, our DFT code and VASP agreed within 0.05 eV on a centre and 1 point on a share nine times in ten, but another choice of orbitals often changes a share by 10 to 60% of itself, and typically moves a centre by 0.1 eV, or by 0.3 for an early metal's d and 0.7 for a metal's p."}, "notes": ["Our DFT code projects the states on free atoms' orbitals, made orthogonal by Löwdin's method, and our own script averages over energy, so counts and shares are approximate.", "A shell's centre is the mean energy of the middle 80% of its filled states, over all its element's atoms, and its marks are the means around their 10% and 90% points. Its count includes its share of the bonds, so a formally empty shell has one too.", "Energies are from the Fermi level, and states are counted down to −12 eV, or −17 for Ti 3d. A shell may have gaps between its marks, so its centre is a mean and needn't be a level. Weight in a distant band can pull a mark far out, and the centre too.", "Densities of states are of both spins, and are converged to about 5%, except beside narrow peaks and in dips. Those at the Fermi level are averaged over about 0.1 eV, so beside a steep edge they take in its tail.", "The rest of the states lies in shells that aren't named, such as most elements' outer s, or in no orbital, as between the atoms. Most metals' empty p shells aren't projected on, so their neighbours' counts and shares take in part of that weight.", "These states are calculated without spin–orbit coupling, which would split Au 5d.", "The remaining notes are on the crystal's structure and ground state.", "r²SCAN can give a metal moments that are too large, or that the real one lacks, and can choose the wrong order."], "values": {"filled_shells": {"Ti 3d": {"electrons_per_atom": 2.9, "centre_eV": -1.71, "lower_mark_eV": -5.1, "upper_mark_eV": -0.2}, "Pd 4d": {"electrons_per_atom": 9.2, "centre_eV": -3.79, "lower_mark_eV": -4.9, "upper_mark_eV": -2.3}, "Au 5d": {"electrons_per_atom": 9.6, "centre_eV": -5.39, "lower_mark_eV": -6.6, "upper_mark_eV": -3.6}}, "states_at_the_fermi_level_per_eV_per_atom": 0.81, "mean_states_per_eV_per_atom_in_ranges_from_the_fermi_level": {"−1.5 to 0 eV": 0.84, "−0.3 to 0 eV": 0.94, "0 to 0.3 eV": 0.77, "0 to 1.5 eV": 1.01}, "shares_at_the_fermi_level_percent": {"Ti 3d": 71, "Pd 4d": 7, "Au 5d": 5, "the rest": 17}, "states_at_the_fermi_level_per_eV_per_atom_of_its_element": {"Ti 3d": 1.15, "Pd 4d": 0.22, "Au 5d": 0.16}}, "structure": {"cell": {"a": 2.867, "c": 7.861}, "sites": [["Ti", "2g", 0, 0, 0.2422], ["Pd", "1c", 0.5, 0.5, 0], ["Au", "1d", 0.5, 0.5, 0.5]], "relaxed_in": "r²SCAN", "starting_structure": "a calculated one from the Alexandria database"}, "ground_state": {"method": "r²SCAN", "program": "our DFT code", "energy_above_hull_meV_per_atom": 60, "magnetic_order": "antiferromagnetic"}, "notes_on_the_results": {"notes": ["Within 1.5 eV of the Fermi level the density of states, per eV and atom and averaged over about 0.1 eV, is highest (1.42) at +0.75 eV. Within 1.5 eV of the Fermi level it is lowest (0.63) at the lower end of that range."]}, "run_times": {"this_property": ["Our DFT code, r²SCAN single point with density of states (4 atoms, 720 k-points, 4,761-point k-mesh for the density of states, spin-polarised): 2.9 min on 4 vCPUs (Intel Xeon)."]}}